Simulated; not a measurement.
{"formula": "BaCaSn", "space_group": "P-62m", "property": "optical response and colour of a metal", "method": {"name": "r²SCAN", "program": "dft", "known_error": "In our tests on 21 metals, its reflectance near 633 nm missed the measured one by 4 percentage points in the median, but by 19 to 28 in copper, TiN and AuAl₂, and in an earlier test by 38 in VN."}, "notes": ["The spectrum is that of independent particles, without local fields or spin–orbit coupling. The free electrons' damping isn't calculated, but taken as 0.1 eV. The transitions between bands are smeared by 0.1 eV, and their lifetimes, which would smooth peaks and dips, are left out.", "A reflectance is a flat surface's at normal incidence, and the colour is that of its mirror reflection in daylight. They and ε are means over polarisations. The film is free-standing and has that mean ε, and the sunlight is AM1.5G. The sphere is far smaller than the wavelength, and a value for a range is a mean over photon energy. The dip is the lowest clear local minimum from 390 to 750 nm, and its place is only rough."], "caution": "Some of these results are doubtful; see the notes after them.", "structure": {"cell": {"a": 8.667, "c": 5.294}, "sites": [["Ba", "3f", 0.4225, 0, 0], ["Ca", "3g", 0.7453, 0, 0.5], ["Sn", "1a", 0, 0, 0], ["Sn", "2d", "1/3", "2/3", 0.5]], "relaxed_in": "r²SCAN", "starting_structure": "a calculated one from the Open Quantum Materials Database"}, "values": {"unscreened_plasma_energy_of_free_electrons_eV": null, "polarisation_of_plasmon_and_onset": "none, as they are those of the mean ε", "lowest_plasmon_eV": null, "interband_onset_eV": null, "reflectance_percent": {"450 nm": 40, "550 nm": 48, "633 nm": 49, "650 nm": 49}, "permittivity_at_633_nm": {"ε1": 6.0, "ε2": 20}, "dip_in_reflectance": {"wavelength_nm": 420, "reflectance_percent": 38}, "interband_ε2": {"0.5 eV": 3.0, "0.75 eV": 2.7, "1 eV": 4.2, "1.25 eV": 13, "1.5 eV": 17, "2 eV": 20, "3 eV": 9.8, "5 eV": 5.8}, "colour_CIELAB": {"L*": 75, "a*": 1, "b*": 9, "C*": 9}, "sunlight_absorbed_by_an_opaque_piece_percent": 55, "daylight_through_a_10_nm_film_percent": 30, "width_of_hyperbolic_range_eV": 0.0, "absorption_of_a_small_sphere_in_water_um2_per_um3": {"400 to 700 nm": 18, "700 to 1350 nm": 2.9}, "mean_interband_ε2_from_800_to_2500_nm": 7.9}, "ground_state": {"method": "r²SCAN", "program": "dft", "energy_above_hull_meV_per_atom": 46, "magnetic_order": "none"}, "notes_on_the_results": {"notes": ["In this method it is a semimetal, whose few free carriers depend on how the Fermi level is smeared. Their plasma energy comes out about 0.3 eV (0.1 across c and 0.5 along c), which is too rough to count as a value, and the plasmon gets none either.", "Up to 8 eV, the mean ε₂ of the transitions between bands has a local peak of 20 at 1.8 eV. It is already over 1 at 0.3 eV, the lowest energy that is looked at, so no onset is given.", "Between 0.5 and 5 eV, a small sphere of it in water absorbs with its most prominent peak at 3.99 eV, where its cross-section for each volume is 77 μm² per μm³ and ε is −2.0 + 4.3i for the polarisation that absorbs most. The sphere's plasmon needs ε₁ near −3.5 and a small ε₂.", "From 4.47 eV to 5.09 eV, ε₁ is negative for one polarisation and positive for another, and that is the widest of several such stretches. But to count as hyperbolic it has to be larger in size than ε₂ in both, and no such range is 0.05 eV wide. Within that stretch it comes nearest at 4.84 eV, where ε is 0.69 + 4.9i across c and −2.5 + 7.2i along c.", "The remaining notes are on the crystal's structure and ground state.", "The crystal lies 46 meV per atom above another structure of this formula, one from the Materials Project in space group Pnma.", "The ground state's bands, in r²SCAN, touch or overlap only slightly, and that functional can close a real gap."]}, "run_times": {"this_property": ["r²SCAN single point with independent-particle optics (9 atoms, 112 k-points, 172 bands, k·p interpolation between the k-points): 63 s on 4 vCPUs (Intel Xeon)."]}}